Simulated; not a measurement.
{"formula": "WO(PO4)", "space_group": "C2/c", "property": "lattice thermal conductivity", "of": {"temperature_K": 300}, "method": {"name": "harmonic phonons by finite displacements in r²SCAN+U", "program": "Our DFT code for the forces and phonopy 4.13 for the interpolation, with our own scripts for the force constants and sums", "known_error": "In our tests of r²SCAN, 11 of 136 crystals with a measured structure had an imaginary mode, and in 7 crystals whose lowest mode was at 20i to 73i cm⁻¹, VASP's lay within 9 cm⁻¹ of it."}, "notes": ["The values leave out spin–orbit coupling.", "The remaining notes are on the crystal's structure and ground state.", "The gap in r²SCAN+U may be too narrow, but a U on Mo or W can also open a gap in a crystal that is really a metal.", "The magnetic orders were compared without spin–orbit coupling, which is strong on W, and can change which is lowest.", "r²SCAN+U can choose the wrong magnetic order, or give one to a crystal that really has none.", "A U can give moments to a compound with one d electron that really has none, as it does the metal SrVO₃, and VO₂, whose ions really pair."], "structure": {"cell": {"a": 7.436, "b": 7.293, "c": 7.34, "beta": 120.05}, "sites": [["W", "4a", 0, 0, 0], ["P", "4e", 0, 0.3836, 0.25], ["O", "4e", 0, 0.9372, 0.25], ["O", "8f", -0.0076, 0.2613, 0.0761], ["O", "8f", 0.1897, 0.5095, 0.3415]], "relaxed_in": "r²SCAN+U (U = 3 eV on W)", "starting_structure": "a calculated one from the Alexandria database"}, "values": {"conductivity_W_per_m_K": null}, "ground_state": {"method": "r²SCAN+U", "program": "our DFT code", "energy_above_hull_meV_per_atom": 15, "magnetic_order": "antiferromagnetic"}, "notes_on_the_results": {"notes": ["No conductivity was calculated, since the Boltzmann equation needs every phonon to be real.", "There are imaginary modes at 3 of the 6 wavevectors that were calculated. The lowest calculated mode is 102i cm⁻¹ at Γ. It has 52% of its kinetic energy on W, 34% on O and 14% on P. So the crystal would distort at 0 K, unless zero-point motion prevents it. Heat can make such a structure stable, which harmonic phonons can't show.", "The remaining notes are on the crystal's structure and ground state.", "The crystal lies 15 meV per atom above another structure of this formula, one from the Materials Project in space group P2_12_12_1."]}, "run_times": {"this_property": ["Our DFT code, r²SCAN+U single point, 107 runs (spin-polarised): from 33 s (28 atoms, 108 k-points) to 6.4 min (56 atoms, 54 k-points) on 16 vCPUs, summing to 4.6 h.", "Our DFT code, PBEsol+U single point, 2 runs (28 atoms, 36 k-points, spin-polarised): 16 to 25 s each on 4 vCPUs (Intel Xeon).", "Our DFT code, PBEsol+U single point (28 atoms, 5×5×5 k-mesh, spin-polarised): 31 s on 16 vCPUs (Intel Xeon).", "Our DFT code, PBEsol+U search for the lowest filling of the orbitals (28 atoms, 8 k-points, spin-polarised, light settings): 60 s on 4 vCPUs (Intel Xeon).", "Our DFT code, PBEsol+U relaxation (28 atoms, 36 k-points, spin-polarised, 8 steps): 11 s on 16 vCPUs (AMD EPYC).", "Our DFT code, PBEsol+U single point with band energies, 2 runs (28 atoms, 5×5×5 k-mesh, spin-polarised): 40 s (bands at 76 k-points) and 42 s (bands at 47 k-points) on 16 vCPUs (Intel Xeon).", "Our DFT code, PBEsol+U DFPT permittivity and Born charges with their ground state (28 atoms, 48 k-points, further k-points of its own for the field's response, spin-polarised): 87 s on 16 vCPUs (Intel Xeon).", "phonopy, phonon spectrum and thermal properties from given force constants (14 atoms): 8 s on 4 vCPUs (AMD EPYC).", "phonopy, phonon density of states from given force constants (14 atoms): 4 s on 4 vCPUs (AMD EPYC).", "Together these used 74 vCPU-hours."]}}